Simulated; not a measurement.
{"formula": "SnGeS3", "space_group": "P2_1/c", "property": "point defect", "of": {"defect": "Sn vacancy"}, "method": {"name": "HSE06 supercell at one k-point, with the atoms held where r²SCAN+rVV10 left them after a search in PBEsol, and corrected for its size", "program": "VASP 6.6.1, with our DFT code for the band gap and the permittivities, and pydefect 0.10.1 for the correction", "known_error": "This sort of defect wasn't checked systematically, but donors' levels deeper than 0.1 eV were 0.3 eV from measured ones on average, and anion vacancies' 0.5 eV; it binds localised holes less deeply than our study in r²SCAN, by up to 2 eV in the widest gaps."}, "notes": ["Charges from +2 to −2 were calculated, in a supercell of 60 atoms whose images lie 10.1 Å apart. There, at one mean-value k-point, away from Γ, VASP relaxed 34 defect structures with PBEsol, and then, with r²SCAN+rVV10, the best at each charge that the defect held. A relaxation stops, often at its first step in the second functional, once it is predicted to gain under 4 meV more in the first or 8 meV in the second, and that gain is counted. One that runs out of steps may have up to 50 meV left. The size correction (after Kumagai and Oba) uses a static permittivity of 9 to 57 by axis.", "VASP then ran HSE06 on six of the defect's structures and on the perfect cell, with the atoms held. Those are the states that were stable in r²SCAN or might become so, and the hybrid hasn't tested any other charge. The valence-band top is the perfect cell's highest level, moved by r²SCAN's step from its k-point to the true top, and the gap of 2.2 eV is HSE06's by our DFT code. These values leave out spin–orbit coupling, which hardly changes the ground state's gap.", "Only the nearest neighbours are listed, so longer bonds may be left out.", "The remaining notes are on the crystal's structure and ground state.", "The gap in r²SCAN+rVV10 is typically 20 to 30% too narrow, by our tests."], "caution": "Some of these results are doubtful; see the notes after them.", "structure": {"cell": {"a": 7.312, "b": 10.14, "c": 6.849, "beta": 105.2}, "sites": [["Sn", "4e", 0.1234, 0.0802, 0.2743], ["Ge", "4e", 0.3177, 0.7093, 0.4966], ["S", "4e", 0.0529, 0.6769, 0.9196], ["S", "4e", 0.2225, 0.5054, 0.415], ["S", "4e", 0.4907, 0.2159, 0.6873]], "relaxed_in": "r²SCAN+rVV10", "starting_structure": "a measured one from the Crystallography Open Database"}, "values": {"host_band_gap_eV": 2.17, "stable_charges": [2, 0, -2], "further_charges_may_be_stable": true, "transition_levels": [{"charges": "+2/0", "above_valence_band_eV": 0.24, "below_conduction_band_eV": 1.92}, {"charges": "0/-2", "above_valence_band_eV": 0.51, "below_conduction_band_eV": 1.66}]}, "ground_state": {"method": "r²SCAN+rVV10", "program": "our DFT code", "energy_above_hull_meV_per_atom": 0, "magnetic_order": "none"}, "notes_on_the_results": {"notes": ["A hybrid can put a charge's structures and spins in another order than r²SCAN+rVV10 does, and tends to favour bonds between anions. So any other one that r²SCAN+rVV10 had relaxed was to be repeated too, if by r²SCAN+rVV10's differences of energy it would come within 0.2 eV of being stable in HSE06, or within 0.8 eV where it has more such bonds than r²SCAN+rVV10's choice. That added five runs, at a charge of +2, +1 and 0. For the charge of +1, a state with one more such bond lies 0.02 eV below the first one that HSE06 ran, and takes its place. r²SCAN+rVV10 had put it about as low as its own choice. For the charge of 0, a state with one more such bond lies 0.11 eV below the first one that HSE06 ran, and takes its place. r²SCAN+rVV10 had put it about as low as its own choice.", "As the Fermi level rises through the gap, the defect's charge goes from +2 to 0, then −2. (+2/0) lies 0.24 eV above the valence-band top and 1.92 eV below the conduction-band bottom. It takes more than one electron at once (negative U), and there the charge +1 lies 0.27 eV higher. (0/−2) lies 0.51 eV above the valence-band top and 1.66 eV below the conduction-band bottom. It takes more than one electron at once (negative U), and there the charge −1 lies 0.13 eV higher.", "Counting from the valence-band top, the study from r²SCAN+rVV10's energies, in the same gap, has (+2/0) at 0.18 eV; (0/−1) unsettled at 0.24 eV; (−1/−2) at 0.46 eV. That study's energy at a charge of −1 isn't plain r²SCAN's, whose self-interaction tends to spread a carrier. The trapped hole's energy is taken from its orbital, as calculated in the same structure without that carrier.", "At a charge of −2, its 5 nearest S (at first 2.63 to 2.93 Å away) move by up to 0.2 Å outwards and 0.1 Å inwards. At a charge of 0, one S atom nearby moves 1.0 Å, and then has 1 S at 2.06 Å and 1 Ge at 2.32 Å, while one other S atom moves 0.8 Å. At a charge of +2, one S atom nearby moves 1.1 Å towards the site, and then has 1 S at 2.07 Å and 1 Ge at 2.30 Å, while 3 other S atoms move 0.6 to 1.0 Å.", "With self-interaction taken out, the study in r²SCAN traps a hole 0.46 eV from the valence-band top, at a charge of −1. Methods can differ by half an eV or more on such a carrier, even on one structure.", "At a charge of 0 or above, the vacancy's holes can bond the anions around it in many ways. So further starting structures brought those anions together, or moved one towards the empty site. The most promising new structures, if any, were also relaxed in r²SCAN+rVV10, and count where it finds them clearly lower. A still lower one isn't ruled out. That near the valence-band top, and at so high a charge, (+2/0) may not lie in the gap at all, given the error of the correction for the cell's size.", "The study in r²SCAN has these doubts, which the hybrid hasn't tested. With the Fermi level at the conduction-band bottom, Ge on Sn's site and a distant vacancy of Ge together cost 2.6 eV less, so there this vacancy may turn into such a pair.", "The remaining notes are on the crystal's structure and ground state.", "Learned potentials relaxed some other structures of this formula and put them higher, and DFT didn't calculate them, so one may still be lower."]}, "run_times": {"this_property": ["Our DFT code, r²SCAN single point (20 atoms, 20 k-points): 8 s on 4 vCPUs (AMD EPYC).", "Our DFT code, r²SCAN single point (20 atoms, 90 k-points): 15 s on 16 vCPUs (AMD EPYC).", "Our DFT code, r²SCAN single point with band energies, 2 runs (20 atoms, 20 k-points): 9 s (bands at 30 k-points) and 16 s (bands at 78 k-points) on 16 vCPUs (AMD EPYC).", "Our DFT code, r²SCAN single point with band energies (20 atoms, 20 k-points, bands at 10 k-points): 10 s on 4 vCPUs (AMD EPYC).", "Our DFT code, HSE06 single point with band energies (20 atoms, 24 k-points, bands at 2 k-points): 2.1 min on 32 vCPUs (AMD EPYC).", "Our DFT code, r²SCAN single point with band energies (20 atoms, 40 k-points, bands at 4 k-points): 20 s on 4 vCPUs (AMD EPYC).", "Our DFT code, r²SCAN DFPT Γ-point phonons, permittivity and Born charges with their ground state (20 atoms, 32 k-points, further k-points of its own for the field's response): 88 s on 16 vCPUs (AMD EPYC).", "Our DFT code, r²SCAN DFPT Γ-point phonons with their ground state (20 atoms, 120 k-points): 2.5 min on 16 vCPUs (AMD EPYC).", "pydefect, finite-size charge corrections, 43 runs: 2 to 9 s each on 4 vCPUs (AMD EPYC), summing to 2.7 min.", "Its runs, timed or not, include those on the perfect crystal, and the semilocal search for the defect's structures."]}}